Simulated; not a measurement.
{"formula": "MnIn3O6", "space_group": "R-3", "property": "magnetic ground state among collinear orders", "method": {"name": "r²SCAN+U (U = 1.7 eV on Mn)", "program": "dft", "known_error": "On oxides and halides with a U in our tests, it told rightly whether a magnet has a net moment or is an antiferromagnet in 158 of 184, missed measured ordered moments by 0.3 μB on average, and gave an order to 10 of 11 that really have none. Its competing phases and elements may have used one too. Put on one zero, their energies agreed within 0.13 meV per atom in nine of ten, but about one magnetic run in fifty ended in another state."}, "notes": ["The moments are spins alone, and a site's is that within a sphere whose radius is about 0.4 of its atom's shortest bond.", "A label such as Mn1 counts that element's sites, in the structure's order.", "In our tests on oxides of divalent Mn or Ni, the gap in r²SCAN with a U was mostly too narrow, by up to 1.8 eV."], "caution": "Some of these results are doubtful; see the notes after them.", "values": {"magnetic_order": "ferromagnetic", "kind_of_order_is_decided_in_this_method": true, "net_moment_μB_per_formula_unit": 4.0, "magnetisation_T": 0.37, "site_moments_μB": {"Mn1": 2.78, "Mn2": 4.21}, "list_of_orders": [{"order": "parallel spins", "energy_meV_per_magnetic_atom": 0}, {"order": "spins opposed in half of the Mn1–Mn2 pairs at 5.22 Å, 1/6 at 5.53 Å and 1/3 of the Mn1–Mn1 pairs at 6.30 Å", "energy_meV_per_magnetic_atom": 2.9}, {"order": "spins opposed in all of the Mn1–Mn2 pairs at 5.22 Å, 1/3 at 5.53 Å and 2/3 of the Mn1–Mn1 pairs at 6.30 Å", "energy_meV_per_magnetic_atom": 6.1}]}, "structure": {"cell": {"a": 9.092, "c": 10.446}, "sites": [["Mn", "3a", 0, 0, 0], ["Mn", "3b", 0, 0, 0.5], ["In", "18f", 0.0428, 0.268, 0.2053], ["O", "18f", 0.0232, 0.221, 0.4025], ["O", "18f", 0.0311, 0.1801, 0.886]], "relaxed_in": "r²SCAN+U (U = 1.7 eV on Mn)", "starting_structure": "a calculated one from the Alexandria database"}, "ground_state": {"method": "r²SCAN+U", "program": "dft", "energy_above_hull_meV_per_atom": 48}, "notes_on_the_results": {"notes": ["By their coarse meshes of k-points, the list's energies can be several meV off.", "This is the lowest state found from eight collinear starts. The list's distances and energies, per Mn, are from rougher runs with fewer k-points, on the structure relaxed from parallel spins. With the two compared states relaxed and with the full k-points, the best other state of short period lies 5.7 meV per Mn higher. An order that turns over less often, as with two layers up and two down, lies closer to parallel spins, at +2.9 meV per Mn with the full k-points, but isn't counted as the best other state. The list leaves out further states, from +9.0 up.", "The electrons with a U may settle in several states, and this is the lowest that a search found in this cell."]}}